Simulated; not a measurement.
{"formula": "ZnInGaO4", "space_group": "R3m", "property": "point defect", "of": {"defect": "Ta on Ga's site"}, "method": {"name": "HSE06 supercell at one k-point, with the atoms relaxed from where r²SCAN left them after a search in PBEsol, and corrected for its size, with r²SCAN's changes of energy in a larger supercell of 175 atoms", "program": "VASP 6.6.1, with our DFT code for the band gap and the permittivities, and pydefect 0.10.1 for the correction", "known_error": "Twelve levels of V to Ni in five semiconductors, none an oxide or halide, lay 0.2 eV too near the valence band on average and up to 0.75; those tests had no larger supercell, no relaxation in the hybrid and no 4d or 5d guest. This method failed a later check on impurities of many sorts, though it would have passed without the cases in Ge. It missed 11 of 52 measured levels, and we allowed at most a fifth. With each missed one put at a band edge, it was off by 17% of the gap on average, and a guess of mid-gap by 24%. That leaves out 54 more, which it hadn't settled or hadn't been run for. Of the 33 in hosts other than Ge it missed 2, and was off by 9%, against that guess's 24%."}, "notes": ["Charges from +2 to 0 were calculated, in a supercell of 63 atoms whose images lie 9.9 Å apart. There, at one mean-value k-point, away from Γ, VASP relaxed eleven defect structures with PBEsol, and then, with r²SCAN, the best at each charge that the defect held. A relaxation stops, often at its first step in the second functional, once it is predicted to gain under 4 meV more in the first or 8 meV in the second, and that gain is counted. One that runs out of steps may have up to 50 meV left. The size correction (after Kumagai and Oba) uses a static permittivity of 9.4 to 13.0 by axis.", "Each charge's spin was chosen at a k-point that splits degenerate levels, and in PBEsol unless another came close there, so a higher one may be the true one. Only the nearest neighbours are listed, so longer bonds may be left out.", "Spin–orbit coupling is left out, though it is strong in the 5d shell of Ta, so any level or spin that involves that shell is less sure.", "The remaining notes are on the crystal's structure and ground state.", "The gap of an oxide of Zn, Cd, In or tetravalent Sn in r²SCAN is often half the real one."], "caution": "Some of these results are doubtful; see the notes after them.", "structure": {"cell": {"a": 3.311, "c": 25.764}, "sites": [["Zn", "3a", 0, 0, 0], ["In", "3a", 0, 0, 0.2157], ["Ga", "3a", 0, 0, 0.4316], ["O", "3a", 0, 0, 0.0977], ["O", "3a", 0, 0, 0.3553], ["O", "3a", 0, 0, 0.5074], ["O", "3a", 0, 0, 0.9235]], "relaxed_in": "r²SCAN", "starting_structure": "a calculated one from the Materials Project"}, "values": {"host_band_gap_eV": 3.03, "stable_charges": [2, 1, 0], "further_charges_may_be_stable": true, "transition_levels": [{"charges": "+2/+1", "above_valence_band_eV": 2.92, "below_conduction_band_eV": 0.11, "kind": "shallow donor"}, {"charges": "+1/0", "above_valence_band_eV": 3.0, "below_conduction_band_eV": 0.03, "kind": "shallow donor"}]}, "ground_state": {"method": "r²SCAN", "program": "our DFT code", "energy_above_hull_meV_per_atom": 22, "magnetic_order": "none"}, "notes_on_the_results": {"notes": ["VASP then relaxed the perfect cell and two of the defect's structures in HSE06, on the same lattice. The perfect cell's atoms moved by up to 0.02 Å, which gained 0.02 eV, and the defect's structures were given the same moves beforehand. The valence-band top is the perfect cell's highest level, moved by r²SCAN's step from its k-point to the true top. The gap of 3.03 eV is HSE06's by our DFT code on r²SCAN's structure, plus the 0.02 eV by which relaxing widened it at the cell's k-point.", "With r²SCAN, VASP also relaxed the states that are stable or nearly so in a larger supercell, of 175 atoms whose images lie 12.8 Å apart, and corrected them likewise. That changed their energies by −0.01 eV at +2. HSE06 wasn't run in that cell, and its energies at those charges are given the same changes.", "As the Fermi level rises through the gap, the defect's charge goes from +2 to +1, then 0. (+2/+1) is shallow: no deeper state of its electron was found, and a hydrogen-like model with a calculated band mass of 0.23 free-electron masses binds it by roughly 0.11 eV. (+1/0) is shallow: no deeper state of its electron was found, and a hydrogen-like model with a calculated band mass of 0.23 free-electron masses binds it by roughly 0.029 eV. No negative state was found to be stable in the gap.", "Counting from the valence-band top, the study from r²SCAN's energies, in HSE06's gap of 3.01 eV on r²SCAN's structure, has (+2/+1) shallow, about 0.11 eV from the conduction-band bottom by a hydrogen-like model; (+1/0) shallow, about 0.029 eV from the conduction-band bottom by a hydrogen-like model.", "At a charge of +2, it has 5 O at 1.88 to 1.98 Å, where Ga had 5 O at 1.91 to 1.97 Å.", "In HSE06 some of the charge is in a band at a charge of +1, so that state is left out.", "The defect's own relaxation in HSE06 gained 0.03 eV at +2.", "Where Ta has a partly filled d or f shell, its levels are less sure, since its starting structures and spins come from semilocal functionals, and a hybrid too can misplace such a shell. No run was made at a negative charge, since the search stops where PBEsol shows no level of the defect's own for more electrons, so such a state isn't ruled out.", "These further numbers aren't settled. A state at a charge of +1 isn't counted, since some of the charge is in a band. If it is counted, then by HSE06's own states, at +2 and +1, (+2/+1) lies 0.30 eV inside the conduction band. The energy of so spread an electron depends on the cell. At its one k-point, the perfect crystal's lowest empty level lies 0.98 eV above the conduction-band bottom, and the electron gains up to 0.18 eV by exchange with itself.", "A shallow level's depth isn't the hybrid's own, since the model takes its mass and permittivity from the study in r²SCAN. HSE06 often makes so wide a gap too narrow, by a few tenths of an eV or, in the widest, by over 2 eV, so levels may lie further from one edge or both than is given, and one just inside the true gap may be missed.", "The functionals r²SCAN and HSE06 agree that this defect can turn positive (a donor level), and that it is stable at a charge of +2, +1 and 0. A level counts here however deep it is, and needn't dope the crystal. Further charges may be stable in each. Of the levels that can be compared, (+2/+1) differs most: r²SCAN and HSE06 make it shallow by the same hydrogen-like model, and differ by under 1% of the gap. These results aren't independent: the hybrid starts from r²SCAN's structures and spins and tries no other charge, and r²SCAN takes HSE06's band edges. The defect wasn't calculated in DD-RSH-CAM.", "Across a series of dopants on Ga's site in this crystal, r²SCAN and HSE06 agree on the trend of the levels that both give as values. Among 9 dopants, 36 pairs of those levels have the same charges and lie at least 5% of the gap apart in some functional, and both put 36 of these pairs in the same order. That leaves out any level that one of them doesn't settle, on which they may agree less. On whether a dopant can turn positive, negative, both or neither anywhere in the gap, they agree for 14 of the 14 whose stable charges both give. DD-RSH-CAM has too few of those levels to be compared."]}, "run_times": {"this_property": ["Our DFT code, r²SCAN single point (7 atoms, 121 k-points): 4 s on 4 vCPUs (AMD EPYC).", "Our DFT code, HSE06 single point with band energies (7 atoms, 121 k-points, bands at 3 k-points): 31 s on 16 vCPUs (AMD EPYC).", "Our DFT code, r²SCAN single point with band energies (7 atoms, 432 k-points, bands at 4 k-points): 5 s on 4 vCPUs (AMD EPYC).", "Our DFT code, r²SCAN DFPT Γ-point phonons, permittivity and Born charges with their ground state (7 atoms, 256 k-points, further k-points of its own for the field's response): 15 s on 16 vCPUs (AMD EPYC).", "pydefect, finite-size charge corrections, 9 runs: 1 to 2 s each on 4 vCPUs (AMD EPYC), summing to 16 s.", "Its runs, timed or not, include those on the perfect crystal, and the semilocal search for the defect's structures."]}}